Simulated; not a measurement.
{"formula": "RuIrF6", "space_group": "P312", "property": "Mössbauer parameters", "of": {"nucleus": "193Ir"}, "method": {"name": "r²SCAN", "program": "dft", "known_error": "These runs use the DFT code's usual PAW data, as the ground state did."}, "notes": ["The hyperfine field rests on the calculated magnetic order, leaves out its orbital and dipolar parts, which can be as large, and isn't given as a value. It has hardly been tested at this nucleus, and may be several times off.", "Spin–orbit coupling is left out, which can move the gradients at and beside Ir. In our tests it moved some heavy elements' by next to nothing, and Bi's in Bi₂Se₃ by over half.", "The gradients are those of the magnetic state, whose order, uneven filling of the orbitals or slight distortion can give a site a gradient or an asymmetry that the structure's symmetry forbids.", "The remaining notes are on the crystal's structure and ground state.", "With spin–orbit coupling a gap in r²SCAN is usually too narrow, so it needn't be nearer the real one than the gap without.", "The magnetic orders were compared without spin–orbit coupling, which is strong on Ru, and can change which is lowest.", "r²SCAN can choose the wrong magnetic order, or give one to a crystal that really has none."], "caution": "The crystal's structure or ground state is in some doubt; see the notes after the results.", "values": {"sites": {"Ir": {"isomer_shift_mm_per_s": -3.19, "quadrupole_splitting_mm_per_s": -0.17, "Vzz_1e21_V_per_m2": -1.09, "asymmetry": 0, "Vzz_axis": "along c", "contact_hyperfine_field_T": null}}}, "structure": {"cell": {"a": 4.882, "c": 4.582}, "sites": [["Ru", "1a", 0, 0, 0], ["Ir", "1d", "1/3", "2/3", 0.5], ["F", "6l", 0.3395, 0.0098, 0.2532]], "relaxed_in": "r²SCAN", "starting_structure": "a calculated one from the Alexandria database"}, "ground_state": {"method": "r²SCAN", "program": "dft", "energy_above_hull_meV_per_atom": 34, "magnetic_order": "antiferromagnetic"}, "notes_on_the_results": {"notes": ["The parameters are for atoms at rest. Velocities are for the γ ray of 73 keV. The splitting has the sign of eQVzz, for the ground level's tabulated quadrupole moment Q of +751 mb (Stone, IAEA, INDC(NDS)-0833, 2021).", "At Ir the calculation gives a contact hyperfine field of zero.", "By Löwdin's projections in the DFT code, Ir's d orbitals hold 7.10 electrons, and dxy + dx²−y² − (dxz + dyz)/2 − dz² is −0.04, with z along the axis of Vzz. These counts move charge from anions to cations, so they compare only between sites with like neighbours, and to about 0.03 electron. A positive imbalance makes Vzz more positive, but uneven p orbitals, which aren't counted, often outweigh it.", "The isomer shift is against Ir metal, from the density at the nucleus by a straight line that is fitted to the measured shifts of 7 sites. So few sites make the known error itself unsure, and five of them are complex ions, which we calculated in salts of our own choice.", "The remaining notes are on the crystal's structure and ground state.", "Without a U, the gap in r²SCAN of a compound with moments on an open d shell can be several times too narrow."]}, "run_times": {"this_property": ["r²SCAN single point with electric field gradients (16 atoms, 256 k-points, spin-polarised): 4.5 min on 4 vCPUs (Intel Xeon).", "r²SCAN single point (16 atoms, 256 k-points, spin-polarised): 7 s on 16 vCPUs (AMD EPYC).", "Together these used 20 vCPU-minutes."]}}